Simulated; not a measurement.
{"formula": "CaAg4Au", "space_group": "F-43m", "property": "plasma frequency and Fermi velocity", "method": {"name": "r²SCAN", "program": "The DFT code and BoltzTraP2 26.3.1", "known_error": "In our tests on 28 metals, its plasma frequencies missed the measured ones by 13% in the median and were mostly too high, most of all in the magnets Fe and FeSn, at 1.7 and 2.6 times the measured."}, "notes": ["BoltzTraP2 interpolated the bands from 165 irreducible k-points. The sums over the Fermi surface are at 300 K, without spin–orbit coupling. The plasma frequency is Drude's, unscreened. All electrons are taken to have one mean free path λ, which isn't calculated. Correlations that make electrons heavier are left out."], "values": {"plasma_frequency_eV": 5.62, "rms_fermi_velocity_1e5_m_per_s": 8.09, "resistivity_times_mean_free_path_1e-16_ohm_m2": 14.0}, "structure": {"cell": {"a": 7.787}, "sites": [["Ca", "4a", 0, 0, 0], ["Ag", "16e", 0.6247, 0.6247, 0.6247], ["Au", "4c", 0.25, 0.25, 0.25]], "relaxed_in": "r²SCAN", "starting_structure": "a calculated one from the Alexandria database"}, "ground_state": {"method": "r²SCAN", "program": "dft", "energy_above_hull_meV_per_atom": 73, "magnetic_order": "none"}, "notes_on_the_results": {"notes": ["On their own k-mesh, these sums have 0.36 states per eV and atom at the Fermi level."]}, "run_times": {"this_property": ["r²SCAN single point with band energies, 5 runs (6 atoms, 7×7×7 k-mesh): from 12 s (bands at 35 k-points) to 54 s (bands at 320 k-points) on 4 vCPUs (AMD EPYC), summing to 2.4 min.", "BoltzTraP2, band interpolation and Boltzmann transport, 3 runs (6 atoms, 4 bands): from 9 s (165 irreducible k-points) to 13 s (72 irreducible k-points) on 4 vCPUs (AMD EPYC), summing to 33 s.", "Together these used 12 vCPU-minutes."]}}